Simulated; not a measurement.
{"formula": "Ca8IrPt2", "space_group": "Cm", "property": "Bader charges", "method": {"name": "r²SCAN, with Bader's analysis of the density", "program": "our DFT code", "known_error": "In our tests on over 100 crystals, our DFT code's and VASP's mean charges of an element differed by 0.01 e in the median, and by about 0.3 e at most, in perchlorates, where our DFT code's match a calculation with all the electrons."}, "notes": ["Sites are numbered by element in the order of the structure's list, and are given only where an element's atoms differ by 0.05 e or more.", "A Bader charge is not an oxidation state: in a salt it's usually smaller, and in an alloy it also counts how the atoms share the space.", "Our own script averages the atoms' charges, and gives any maximum of the density on a bond between two like atoms of a non-metal or metalloid to those atoms.", "Electrons between the atoms, as in an electride, count as an atom's unless the density has a maximum there.", "The values leave out spin–orbit coupling."], "structure": {"cell": {"a": 8.601, "b": 12.784, "c": 6.304, "beta": 110.08}, "sites": [["Ca", "2a", 0, 0, 0], ["Ca", "2a", 0.2999, 0, 0.6164], ["Ca", "4b", 0.1369, 0.2957, 0.7843], ["Ca", "4b", 0.352, 0.37, 0.3775], ["Ca", "4b", 0.4415, 0.1342, 0.1775], ["Ir", "2a", 0.6407, 0, 0.9973], ["Pt", "4b", 0.1608, 0.1839, 0.3235]], "relaxed_in": "r²SCAN", "starting_structure": "a calculated one from the Alexandria database"}, "values": {"mean_charges_e": {"Ca": 1.13, "Ir": -3.12, "Pt": -2.94}, "charges_of_unlike_sites_e": {"Ca1": 1.21, "Ca2": 1.22, "Ca3": 1.2, "Ca4": 0.97, "Ca5": 1.12}, "mean_basin_volumes_Å3": {"Ca": 19.8, "Ir": 55.3, "Pt": 56.0}}, "ground_state": {"method": "r²SCAN", "program": "our DFT code", "energy_above_hull_meV_per_atom": 82, "magnetic_order": "none"}, "run_times": {"this_property": ["Our DFT code, r²SCAN single point with Bader charges (11 atoms, 288 k-points): 23 s on 16 vCPUs (AMD EPYC)."]}}